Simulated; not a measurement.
{"formula": "YRhGe2", "space_group": "R-3m", "property": "electric field gradients and quadrupole couplings", "method": {"name": "r²SCAN", "program": "dft", "known_error": "In our tests on 74 crystals, 83 quadrupole couplings of various elements lay typically 10% from the measured ones, and within 25% four times in five, though small ones can be far off."}, "notes": ["The gradients are for atoms at rest. Vzz is the tensor's principal value of largest size. A coupling is the size of eQVzz/h, for the isotope's tabulated quadrupole moment Q (Stone, IAEA, INDC(NDS)-0833, 2021)."], "caution": "Some of these results are doubtful; see the notes after them.", "values": {"sites": {"Y": {"Vzz_1e21_V_per_m2": 1.94, "asymmetry": 0.0}, "Rh": {"Vzz_1e21_V_per_m2": 3.87, "asymmetry": 0.0}, "Ge": {"Vzz_1e21_V_per_m2": 5.27, "asymmetry": 0.0, "Vzz_axis": "along c", "isotope": "73Ge", "quadrupole_coupling_size_MHz": 25.0, "highest_NQR_line_MHz": 4.16}}}, "structure": {"cell": {"a": 4.152, "c": 14.939}, "sites": [["Y", "3a", 0, 0, 0], ["Rh", "3b", 0, 0, 0.5], ["Ge", "6c", 0, 0, 0.2199]], "relaxed_in": "r²SCAN", "starting_structure": "a calculated one from the Alexandria database"}, "ground_state": {"method": "r²SCAN", "program": "dft", "energy_above_hull_meV_per_atom": 76, "magnetic_order": "none"}, "notes_on_the_results": {"notes": ["By Löwdin's projections, Ge's p orbital along the axis of Vzz holds 0.93 electrons, and the two across it 0.98 each on average. These counts move charge from anions to cations, so they compare only between sites with like neighbours, and to about 0.03 electron. In our tests an imbalance of under 0.2 electron followed the gradient poorly.", "At Y and Rh, a coarser mesh of k-points may change the gradient by up to a quarter, or by 0.04 × 10²¹ V/m² where it is small.", "The remaining notes are on the crystal's structure and ground state.", "The crystal lies 76 meV per atom above another structure of this formula, one built by analogy with a form of YIrGe₂, in space group Immm."]}, "run_times": {"this_property": ["r²SCAN single point with electric field gradients (4 atoms, 15,680 k-points): 11 s on 16 vCPUs (AMD EPYC).", "r²SCAN single point with electric field gradients (4 atoms, 5,600 k-points): 37 s on 4 vCPUs (Intel Xeon).", "r²SCAN single point (4 atoms, 3,125 k-points): 21 s on 4 vCPUs (Intel Xeon).", "Together these used 6.8 vCPU-minutes."]}}